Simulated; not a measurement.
{"formula": "Al4SbAs3", "space_group": "P-43m", "property": "doping limits", "method": {"name": "r²SCAN+rVV10 supercells of the charged native defects, at one k-point, corrected for their size, and set against HSE06's band edges", "program": "VASP 6.6.1, with our DFT code for the band edges and the permittivity, and pydefect 0.10.1 for the correction", "known_error": "Where two crystals' limits differed by 0.75 eV or more, the one with the lower value had reached the higher measured carrier density in 26 of 26 p-type pairs, mostly against three oxides, and 36 of 47 n-type ones, and in wide gaps the limits can be too hopeful by 0.7 eV or more."}, "notes": ["The limits are from vacancies of Al, Sb and As; interstitial Al, Sb and As; the antisites As on Al, Sb on Al, Al on As and Al on Sb. Net charges are in brackets, with any spin. With its electrons paired, each is taken at its usual charges, or, if it has none, at growing charges of both signs, up to one that is too great for it, and beyond 4 only as far as its ions' full charges lead. Unpaired electrons are tried where one of those states has a level for them. A listed state needn't be the defect's stable one anywhere in the gap, and at a high charge may include carriers that the host traps beside it. The supercell has 48 atoms, and its images lie 10.0 Å apart. There, at one mean-value k-point, away from Γ, VASP relaxed 78 defect structures with PBEsol, and then, with r²SCAN+rVV10, each defect's best at each charge that it held. A relaxation stops, often at its first step in the second functional, once it is predicted to gain under 4 meV more in the first or 8 meV in the second, and that gain is counted. One that runs out of steps may have up to 50 meV left. The size correction (after Kumagai and Oba) uses a static permittivity of 10.7.", "A limit is the Fermi level at which the first of these native defects costs nothing, and says nothing of whether a dopant dissolves or is shallow.", "The remaining notes are on the crystal's structure and ground state.", "Without spin–orbit coupling, a narrow gap in r²SCAN+rVV10 of a compound of Sb, Te, Hg or Tl can be too wide as well as too narrow.", "With spin–orbit coupling a gap in r²SCAN+rVV10 is usually too narrow, so it needn't be nearer the real one than the gap without."], "structure": {"cell": {"a": 5.79}, "sites": [["Al", "4e", 0.2591, 0.2591, 0.2591], ["Sb", "1a", 0, 0, 0], ["As", "3c", 0, 0.5, 0.5]], "relaxed_in": "r²SCAN+rVV10", "starting_structure": "an ordered model of a disordered alloy, made by putting other elements into a structure from the Materials Project or the Crystallography Open Database and relaxing it with the learned potential PET-OMat"}, "values": {"host_band_gap_eV": 1.36, "p_type_limit_above_valence_band_eV": -0.36, "n_type_limit_below_conduction_band_eV": -0.92, "growth_for_these_limits": "the best for each doping"}, "ground_state": {"method": "r²SCAN+rVV10", "program": "our DFT code", "energy_above_hull_meV_per_atom": 30, "magnetic_order": "none"}, "repeats": [{"of": "the study of doping limits", "report": ["With r²SCAN+rVV10, our DFT code recomputed the defects that set a limit in VASP, or come within 0.15 eV of that, on VASP's structures, with its own PAW files and elemental energies. The conditions of growth, the permittivity and HSE06's shift of the band edges weren't recomputed. Our DFT code's orbitals weren't examined, so VASP's runs decide which states count, and which of them move with a band edge. VASP's values are in brackets. Counted from its band edge into the gap, the p-type limit is −0.36 eV (−0.36) and the n-type limit is −0.96 eV (−0.92)."], "run_times": {"this_calculation": ["Our DFT code, r²SCAN+rVV10 single point, 4 runs (1 k-point): from 18 s (49 atoms, charged cell) to 19 s (48 atoms) on 4 vCPUs (AMD EPYC), summing to 73 s.", "pydefect, finite-size charge corrections, 3 runs: 2 s each on 4 vCPUs (Intel Xeon), summing to 6 s.", "Our DFT code, r²SCAN+rVV10 single point with band energies (8 atoms, 5×5×5 k-mesh, bands at 4 k-points): 7 s on 4 vCPUs (AMD EPYC).", "Together these used 5.7 vCPU-minutes."]}}], "notes_on_the_results": {"notes": ["Aligned by the mean electrostatic potential, HSE06's valence-band top lies 0.23 eV below r²SCAN+rVV10's, and its conduction-band bottom 0.08 eV above r²SCAN+rVV10's, whose gap is 1.05 eV with the supercell's settings. These values leave out spin–orbit coupling, which narrows the ground state's gap by 0.14 eV. The chemical potentials are bounded by the crystal's competing phases, calculated in our DFT code with r²SCAN+rVV10 at 0 K. Any lower form of its own formula is ignored. These energies put the crystal 30 meV per atom above its competing phases of other formulas, so it is taken as level with them, which narrows the chemical potentials' range or fixes them.", "p-type limit: −0.36 eV, counted from the valence-band top into the gap, and so inside the band. Only with the Fermi level there would interstitial Al (3+) and Sb on Al (2+) cost nothing. This is with chemical potentials, counted from the elements at 0 K, of −0.33 eV for Al, −0.15 eV for Sb and −0.89 eV for As, in equilibrium with solid AlAs from the Materials Project and solid AlSb from the Materials Project.", "In that growth, with the Fermi level at the valence-band top, the formation energies, in the order in which the donors would pin it, are 1.08 eV for interstitial Al (3+), 0.72 eV for Sb on Al (2+), 2.31 eV for the As vacancy (3+), 1.68 eV for interstitial Al (2+, spin 1/2), 1.70 eV for As on Al (2+), 2.61 eV for the Sb vacancy (3+), 2.81 eV for interstitial Sb (3+), 3.19 eV for interstitial As (3+), 2.55 eV for the As vacancy (2+, spin 1/2), 2.60 eV for the Sb vacancy (2+, spin 1/2), 1.34 eV for Sb on Al (+, spin 1/2), 3.07 eV for interstitial Sb (2+, spin 1/2), 3.24 eV for interstitial As (2+, spin 1/2), 2.07 eV for As on Al (+, spin 1/2), 2.30 eV for the As vacancy (+), 2.55 eV for the Sb vacancy (+), 3.06 eV for interstitial As (+) and 3.21 eV for interstitial Sb (+). Where a defect costs more at a greater charge, by these energies it never takes that charge with the Fermi level in the gap. Interstitial Al (3+) has 3 As at 2.49 Å, 1 Sb at 2.61 Å and 3 Al at 3.01 Å.", "n-type limit: −0.92 eV, counted from the conduction-band bottom into the gap, and so inside the band. Only with the Fermi level there would the Al vacancy (3−) cost nothing. This is with chemical potentials, counted from the elements at 0 K, of 0.00 eV for Al, −0.48 eV for Sb and −1.22 eV for As, in equilibrium with elemental Al, solid AlAs from the Materials Project and solid AlSb from the Materials Project.", "In that growth, with the Fermi level at the conduction-band bottom, the formation energies, in the order in which the acceptors would pin it, are 2.77 eV for the Al vacancy (3−), 2.28 eV for Al on As (2−), 2.36 eV for Al on Sb (2−), 3.86 eV for the As vacancy (3−), 2.63 eV for the Al vacancy (2−, spin 1/2), 5.41 eV for the As vacancy (4−, spin 1/2), 4.22 eV for the Sb vacancy (3−), 2.95 eV for the As vacancy (2−, spin 1/2), 3.44 eV for the Sb vacancy (2−, spin 1/2), 1.90 eV for the As vacancy (−), 5.80 eV for interstitial As (3−), 2.12 eV for Al on As (−, spin 1/2), 2.32 eV for Al on Sb (−, spin 1/2), 7.69 eV for interstitial Sb (3−), 5.17 eV for interstitial As (2−, spin 1/2), 5.20 eV for interstitial Sb (2−, spin 1/2), 2.75 eV for the Sb vacancy (−), 3.91 eV for interstitial As (−) and 4.30 eV for interstitial Sb (−). Where a defect costs more at a greater charge, by these energies it never takes that charge with the Fermi level in the gap. For a lower form of interstitial Sb (3−) there is only a rough estimate from PBEsol, by which it would pin the Fermi level later. Around the Al vacancy (3−), its 3 nearest As (at first 2.48 Å away) move about 0.1 Å inwards, and its nearest Sb (at first 2.60 Å away) moves about 0.45 Å inwards.", "A hole or an electron in a wide orbital that is made of a band's own states is taken to move with that band's edge from r²SCAN to HSE06. The formation energies above include that change, which is 0.08 eV for the As vacancy (2−, spin 1/2), 0.08 eV for the As vacancy (4−, spin 1/2) and 0.08 eV for interstitial Sb (2−, spin 1/2). Far inside a band, a charge state that wasn't calculated can form first. So may one that the defect doesn't hold at the band's edge. Such a limit can therefore be too hopeful, by up to about 1 eV."]}, "run_times": {"this_property": ["Our DFT code, r²SCAN single point, 2 runs (8 atoms): 7 s (54 k-points) and 8 s (256 k-points) on 4 vCPUs (AMD EPYC).", "Our DFT code, r²SCAN single point with band energies, 3 runs (8 atoms): from 5 s (54 k-points, bands at 2 k-points) to 8 s (54 k-points, bands at 19 k-points) on 4 vCPUs (AMD EPYC), summing to 19 s.", "Our DFT code, HSE06 single point with band energies (8 atoms, 5×5×5 k-mesh, bands at 1 k-point): 29 s on 16 vCPUs (AMD EPYC).", "Our DFT code, r²SCAN DFPT Γ-point phonons, permittivity and Born charges with their ground state (8 atoms, 108 k-points, 500-point k-mesh for the density and further k-points of its own for the field's response): 20 s on 16 vCPUs (AMD EPYC).", "pydefect, finite-size charge corrections, 115 runs: 2 to 4 s each on 4 vCPUs, summing to 4.0 min.", "Its runs, timed or not, include those on the perfect crystal, and any on an element, but not those behind its hull of competing phases."]}}